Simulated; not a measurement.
{"formula": "Ca2MgSi2O7", "space_group": "P-42_1m", "property": "surface energy and band edges", "of": {"face": "(0 0 1)", "termination": "half a plane of Ca, with 2 O at 1.21 Å beneath it as cut"}, "method": {"name": "r²SCAN on a slab, with HSE06 for the band edges that are marked so", "program": "dft", "known_error": "In our tests on ten faces, ionisation energies were on average 0.4 eV off in HSE06 and 0.8 in r²SCAN, and up to 1.1 and 1.7 too low (MgO), and seven faces' affinities 0.3 and 0.4 eV off on average, and up to 0.9 and 1.2; the surface energy is untested."}, "notes": ["The cut leaves half of one plane on each side, and a face that ends in a whole plane can have very different values.", "The cut breaks 26.2 Ca–O (2.45 to 2.68 Å) bonds per nm², for the two new faces together.", "The slab is bare and stoichiometric. A learned potential (PET-OMat) chose its cut and starting positions, from which r²SCAN relaxed it, with its middle held. A reconstruction may have been missed.", "The remaining notes are on the crystal's structure and ground state.", "The gap in r²SCAN is typically 20 to 30% too narrow, by our tests."], "structure": {"cell": {"a": 7.821, "c": 4.984}, "sites": [["Ca", "4e", 0.1682, 0.6682, 0.4956], ["Mg", "2a", 0, 0, 0], ["Si", "4e", 0.3591, 0.8591, 0.0689], ["O", "2c", 0, 0.5, 0.8141], ["O", "4e", 0.3582, 0.8582, 0.7477], ["O", "8f", 0.0819, 0.1847, 0.7813]], "relaxed_in": "r²SCAN", "starting_structure": "a calculated one from the Materials Project", "slab": {"atoms": 120, "thickness_A": 24.9, "surface_cell": {"a": 7.82, "b": 7.82, "gamma": 90.0}}}, "values": {"surface_energy_J_per_m2": 1.1, "ionisation_energy_eV": 4.12, "electron_affinity_eV": -1.11, "ionisation_energy_hse06_eV": 4.86, "electron_affinity_hse06_eV": -1.42, "tensile_surface_stress_averaged_over_directions_N_per_m": -2.1, "outer_atoms_move_out_from_slab_middle_A": {"Ca": -0.53}}, "ground_state": {"method": "r²SCAN", "program": "dft", "energy_above_hull_meV_per_atom": 21, "magnetic_order": "none"}, "notes_on_the_results": {"notes": ["The slab's lowest empty level lies 1.6 eV below the crystal's conduction band. It isn't counted as a state of the face, since it is bound by under 0.7 eV, if at all, and so probably spreads into the vacuum."]}, "run_times": {"this_property": ["The learned potential PET-OMat, first guess at the structure, which DFT may not use (24 atoms): 10 s on 4 vCPUs (Intel Xeon).", "The learned potential PET-OMat, screening and relaxations of candidate slabs, 3 runs (at most 128 atoms): from 2.2 min (1 face) to 15 min (12 faces) on 16 vCPUs, summing to 23 min.", "r²SCAN relaxation in a fixed cell (72 atoms, 6 k-points, cell with vacuum, 6 steps): 5 s on one H100 GPU.", "r²SCAN relaxation in a fixed cell, 4 runs (cell with vacuum): from 38 s (48 atoms, 12 k-points, 7 steps) to 3.1 min (120 atoms, 6 k-points, 10 steps) on 16 vCPUs (AMD EPYC), summing to 5.7 min.", "r²SCAN relaxation in a fixed cell (72 atoms, 9 k-points, cell with vacuum, 5 steps): 2.1 min on 4 vCPUs (Intel Xeon Platinum 8259CL).", "r²SCAN single point, 7 runs: from 14 s (24 atoms, 54 k-points) to 97 s (72 atoms, 9 k-points, cell with vacuum) on 4 vCPUs, summing to 5.0 min.", "r²SCAN single point, 4 runs (cell with vacuum): from 28 s (48 atoms, 15 k-points) to 64 s (120 atoms, 9 k-points) on 16 vCPUs (AMD EPYC), summing to 2.7 min.", "r²SCAN single point with band energies, 3 runs (cell with vacuum): from 60 s (120 atoms, 9 k-points, bands at 10 k-points) to 4.0 min (120 atoms, 9 k-points, bands at 14 k-points) on 16 vCPUs (AMD EPYC), summing to 6.4 min.", "r²SCAN single point with band energies, 2 runs (24 atoms, bands at 1 k-point): 12 s (16 k-points) and 16 s (45 k-points) on 4 vCPUs (AMD EPYC).", "HSE06 single point (24 atoms, 16 k-points): 11 s on 16 vCPUs (Intel Xeon 6975P-C).", "HSE06 single point, 2 runs (cell with vacuum): 7.8 min (48 atoms, 6 k-points) and 18 min (72 atoms, 4 k-points) on 16 vCPUs (AMD EPYC).", "Together these used 17 vCPU-hours and 5 s of an H100.", "These runs were for 3 cuts of its faces together."]}}